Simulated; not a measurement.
{"formula": "Li3MnSbO6", "space_group": "C2", "property": "magnetic ground state among collinear orders", "method": {"name": "r²SCAN+U (U = 1.7 eV on Mn)", "program": "dft", "known_error": "On oxides and halides with a U in our tests, it told rightly whether a magnet has a net moment or is an antiferromagnet in 158 of 184, missed measured ordered moments by 0.3 μB on average, and gave an order to 10 of 11 that really have none. Its competing phases and elements may have used any of our builds. Put on one zero, their energies agreed within 0.13 meV per atom in nine of ten, but about one magnetic run in fifty ended in another state."}, "notes": ["The moments are spins alone, and a site's is that within a sphere whose radius is about 0.4 of its atom's shortest bond.", "The values with spin–orbit coupling rest on a further run, with no atom moved and the spins started along c. All the others leave it out.", "In our tests on oxides, the gap in r²SCAN with a U missed measured ones by 0.5 eV on average, and was about as often too wide as too narrow."], "caution": "Some of these results are doubtful; see the notes after them.", "values": {"magnetic_order": "antiferromagnetic", "kind_of_order_is_decided_in_this_method": true, "net_moment_μB_per_formula_unit": 0.0, "site_moments_μB": {"Mn": [2.63, -2.63]}, "with_spin_orbit": {"sizes_of_spin_moments_μB": {"Mn": 2.63}}, "without_it_on_the_same_k_points": {"sizes_of_spin_moments_μB": {"Mn": 2.63}}, "list_of_orders": [{"order": "the ground state's order (spins opposed in all of the Mn–Mn pairs at 5.07 Å and all at 5.24 Å)", "energy_meV_per_magnetic_atom": -1.3}, {"order": "spins opposed in half of the Mn–Mn pairs at 5.07 Å and none at 5.24 Å", "energy_meV_per_magnetic_atom": -1.1}, {"order": "spins opposed in all of the Mn–Mn pairs at 5.07 Å and none at 5.24 Å", "energy_meV_per_magnetic_atom": -1.0}, {"order": "spins opposed in half of the Mn–Mn pairs at 5.07 Å and all at 5.24 Å", "energy_meV_per_magnetic_atom": -0.7}, {"order": "parallel spins", "energy_meV_per_magnetic_atom": 0}]}, "structure": {"cell": {"a": 5.148, "b": 8.737, "c": 5.245, "beta": 111.95}, "sites": [["Li", "2a", 0, 0, 0], ["Li", "2a", 0, 0.3731, 0], ["Li", "2b", 0, 0.848, 0.5], ["Mn", "2b", 0, 0.5212, 0.5], ["Sb", "2b", 0, 0.1844, 0.5], ["O", "4c", 0.2136, 0.3611, 0.7262], ["O", "4c", 0.2373, 0.5222, 0.2892], ["O", "4c", 0.2396, 0.1722, 0.282]], "relaxed_in": "r²SCAN+U (U = 1.7 eV on Mn)", "starting_structure": "a calculated one from the Open Quantum Materials Database"}, "ground_state": {"method": "r²SCAN+U", "program": "dft", "energy_above_hull_meV_per_atom": 46}, "notes_on_the_results": {"notes": ["By their coarse meshes of k-points, the list's energies can be several meV off.", "Another structure of this formula, one from OQMD in space group C2 too but with its atoms arranged differently, lies 6 meV per atom below the crystal.", "Spins are opposed in all of the Mn–Mn pairs at 5.07 Å and in none at 5.15 Å.", "This is the lowest state found from seven collinear starts. The list's distances and energies, per Mn, are from rougher runs with fewer k-points, on the structure relaxed from parallel spins. With the full k-points, and relaxed only where that promised a gain, this state lies 1.3 meV per Mn below parallel spins. Relaxing this order promised next to no gain, so its structure is the one to which the parallel start relaxed. The list leaves out further states, from 0.0 up."]}}